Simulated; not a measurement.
{"material": "amorphous Sr₂Y₂O₅ on 4H-SiC", "family": "amorphous insulators on GaN and silicon carbide", "design": {"channel": "4H-SiC", "host": "Y", "guest": "Sr", "share": 0.5, "nitrogen": 0}, "what": "one cell of amorphous Sr₂Y₂O₅", "formula": "Sr22Y22O55", "method": "Quenched from the melt with the learned potential PET-MAD, which also gave the vibrations, and relaxed with its cell in r²SCAN (our DFT code). The gap with vibrations is from one snapshot, so its difference from the gap at rest is noisy. A gap is at Γ. It passes over one filled level for every 20 anions, and up to as many empty ones that are spread over fewer than ten atoms. The optical permittivity is from r²SCAN in VASP.", "check_against_measurements": {"summary": "Barriers for holes were compared with 18 photoemission values from three groups, mostly of simple oxides on GaN. A change of insulator within one group's values was 0.63 eV off, against 1.03 eV for predicting no change, but among the metal oxides alone it was hardly better than predicting no change. Barriers for electrons failed the same check (1.6 eV off, no better than no change), and oxynitrides, the interface's own dipole and the other properties are unchecked.", "properties": {"barrier for holes": {"bar": "missed, with an error in a change of 0.63 eV, where 0.5 was allowed and predicting no change gives 1.03", "least_change_taken_as_resolved": "0.65 eV"}}, "failed": {"barrier for electrons": "an error in a change of 1.63 eV, against a bar of 0.50 and 1.60 for predicting no change"}}, "known_limit": "Against 12 measured cases on GaN and SiC, ten of this method's conduction edges were within about 0.8 eV, as often high as low. MgO's was about 3 eV too low, and that of an oxide of Al and Ti 1.5 eV too high. So a change in the barrier for electrons between insulators was no better than predicting none.", "caveats": ["By our own rule, a cell is partly crystallised if its cations' strongest Bragg peak is over half a perfect crystal's. Glassy ones have 0.15 to 0.4 of it, and some lie between.", "The hybrid's gaps of these glasses can miss those of real films by about 2 eV either way. Silica's is 9.9 eV against a measured 8.9 (Afanas'ev and Stesmans, 2000), and MgO's barriers on GaN are 2.3 eV for holes and 0.1 for electrons, against a measured 1.2 and 2.8 (Supardan and colleagues, 2019)."], "quench_ps": 13.8, "partly_crystallised": false, "density_g_cm3": 4.541, "optical_permittivity_zz": 3.437, "gap_ev": {"r2scan": 3.32, "hse06": 4.267, "dielectric_dependent_pbe0": 5.343, "dielectric_dependent_pbe0_with_vibrations": 5.191}, "cations": {"Sr": {"anions_around": 5.591, "median_bond_angstrom": 2.532}, "Y": {"anions_around": 5.636, "median_bond_angstrom": 2.258}}, "largest_force_left_ev_angstrom": 0.025, "structure_from_learned_potential": {"lattice_angstrom": [[12.124, 0.0, 0.0], [0.0, 12.124, 0.0], [0.0, 0.0, 12.124]], "sites_fractional": [["Sr", 0.8776, 0.0132, 0.2557], ["O", 0.13, 0.442, 0.0731], ["O", 0.5934, 0.6564, 0.0487], ["Y", 0.715, 0.7229, 0.9238], ["Sr", 0.0297, 0.9509, 0.5946], ["Y", 0.0651, 0.2321, 0.4468], ["Y", 0.379, 0.7347, 0.3393], ["Sr", 0.0482, 0.3511, 0.7158], ["O", 0.9526, 0.1955, 0.2952], ["O", 0.0826, 0.9448, 0.9404], ["O", 0.8614, 0.99, 0.0596], ["Sr", 0.447, 0.4407, 0.6426], ["O", 0.9468, 0.2427, 0.8712], ["Y", 0.1851, 0.8156, 0.8705], ["O", 0.4362, 0.4338, 0.421], ["Y", 0.3261, 0.2471, 0.9315], ["Sr", 0.5043, 0.4933, 0.936], ["O", 0.8696, 0.025, 0.6674], ["Sr", 0.9281, 0.7205, 0.2942], ["Y", 0.0186, 0.422, 0.2254], ["O", 0.9006, 0.3684, 0.0849], ["O", 0.8588, 0.826, 0.8841], ["Y", 0.7954, 0.2782, 0.2585], ["O", 0.6423, 0.3792, 0.015], ["Y", 0.1867, 0.9941, 0.0815], ["Sr", 0.5184, 0.7581, 0.6877], ["Y", 0.7162, 0.5148, 0.7208], ["O", 0.2734, 0.5473, 0.6432], ["Y", 0.4327, 0.9651, 0.8561], ["Sr", 0.2444, 0.4661, 0.4612], ["Sr", 0.4369, 0.4819, 0.2269], ["O", 0.3569, 0.118, 0.8112], ["Y", 0.9538, 0.8377, 0.0363], ["O", 0.3484, 0.8172, 0.7825], ["Sr", 0.9582, 0.5496, 0.9872], ["Sr", 0.785, 0.1977, 0.6198], ["O", 0.4207, 0.3555, 0.8252], ["Sr", 0.2347, 0.5122, 0.8349], ["O", 0.284, 0.6013, 0.2682], ["O", 0.0403, 0.5212, 0.8141], ["Sr", 0.8092, 0.7743, 0.5323], ["O", 0.1453, 0.3464, 0.3288], ["O", 0.8131, 0.7269, 0.1098], ["O", 0.5397, 0.9832, 0.7178], ["O", 0.7169, 0.7454, 0.7077], ["Y", 0.1444, 0.9389, 0.3511], ["Sr", 0.9277, 0.0466, 0.8665], ["O", 0.6227, 0.375, 0.2533], ["O", 0.4504, 0.8305, 0.1978], ["O", 0.1437, 0.0698, 0.4803], ["Y", 0.1905, 0.6078, 0.1143], ["Y", 0.6849, 0.0236, 0.0383], ["Y", 0.7776, 0.2858, 0.9359], ["O", 0.7208, 0.1152, 0.8811], ["O", 0.7381, 0.725, 0.3618], ["Y", 0.8238, 0.4294, 0.4847], ["Sr", 0.3088, 0.1549, 0.61], ["O", 0.7253, 0.1818, 0.1214], ["O", 0.0993, 0.8021, 0.7108], ["O", 0.8507, 0.5793, 0.5867], ["O", 0.6566, 0.4388, 0.5521], ["O", 0.6485, 0.952, 0.2085], ["O", 0.2326, 0.8091, 0.4189], ["O", 0.9651, 0.8801, 0.4194], ["O", 0.8574, 0.45, 0.3103], ["O", 0.0923, 0.7089, 0.9871], ["Sr", 0.2626, 0.7376, 0.6051], ["O", 0.5534, 0.5716, 0.7594], ["Sr", 0.9452, 0.6762, 0.7487], ["Sr", 0.2809, 0.2315, 0.2294], ["O", 0.4497, 0.7151, 0.5054], ["Sr", 0.7222, 0.5129, 0.1412], ["O", 0.4776, 0.182, 0.2865], ["Sr", 0.7191, 0.9396, 0.7632], ["O", 0.0553, 0.9077, 0.1889], ["O", 0.1806, 0.3195, 0.8645], ["O", 0.736, 0.2532, 0.4271], ["Y", 0.5564, 0.2594, 0.1251], ["O", 0.1847, 0.2996, 0.566], ["O", 0.0322, 0.5946, 0.2019], ["Y", 0.442, 0.7623, 0.0306], ["O", 0.792, 0.5695, 0.8807], ["O", 0.2768, 0.0216, 0.2413], ["O", 0.3123, 0.8952, 0.9961], ["O", 0.337, 0.6202, 0.9973], ["Y", 0.4676, 0.0132, 0.2123], ["O", 0.7225, 0.3356, 0.7675], ["O", 0.9356, 0.3071, 0.5536], ["Sr", 0.5935, 0.5943, 0.4464], ["O", 0.4859, 0.2384, 0.5815], ["O", 0.1888, 0.1719, 0.0564], ["Sr", 0.5505, 0.202, 0.7649], ["O", 0.3945, 0.3326, 0.0866], ["O", 0.4997, 0.0895, 0.0519], ["Y", 0.6466, 0.7688, 0.2121], ["O", 0.5815, 0.8668, 0.9398], ["Y", 0.0662, 0.2898, 0.9943], ["Y", 0.5548, 0.2936, 0.4234], ["O", 0.5338, 0.6407, 0.2744]]}, "structure_after_r2scan": {"lattice_angstrom": [[12.127, -0.114, -0.131], [-0.114, 12.363, 0.148], [-0.131, 0.148, 11.624]], "sites_fractional": [["Sr", 0.8343, 0.9974, 0.2115], ["O", 0.0995, 0.4679, 0.0842], ["O", 0.5721, 0.6207, 0.0635], ["Y", 0.7081, 0.6787, 0.9402], ["Sr", 0.0827, 0.9619, 0.6492], ["Y", 0.0383, 0.2174, 0.4542], ["Y", 0.4089, 0.7311, 0.3506], ["Sr", 0.0219, 0.3848, 0.7035], ["O", 0.8996, 0.1343, 0.3412], ["O", 0.0757, 0.9283, 0.9244], ["O", 0.8374, 0.9624, 0.0044], ["Sr", 0.4528, 0.4361, 0.6007], ["O", 0.9452, 0.278, 0.873], ["Y", 0.1968, 0.7888, 0.8939], ["O", 0.391, 0.3632, 0.3927], ["Y", 0.3049, 0.2508, 0.9177], ["Sr", 0.4894, 0.4807, 0.9346], ["O", 0.9009, 0.0247, 0.6797], ["Sr", 0.9575, 0.7406, 0.3093], ["Y", 0.9991, 0.4367, 0.2415], ["O", 0.8888, 0.3502, 0.1065], ["O", 0.8673, 0.748, 0.8664], ["Y", 0.7865, 0.2561, 0.2668], ["O", 0.6169, 0.3546, 0.995], ["Y", 0.1657, 0.9932, 0.0796], ["Sr", 0.547, 0.7945, 0.7089], ["Y", 0.7196, 0.5044, 0.733], ["O", 0.2938, 0.5511, 0.6041], ["Y", 0.4085, 0.9835, 0.864], ["Sr", 0.2189, 0.4684, 0.4331], ["Sr", 0.4732, 0.4875, 0.2458], ["O", 0.3162, 0.115, 0.7949], ["Y", 0.9445, 0.8235, 0.0198], ["O", 0.3729, 0.8114, 0.8159], ["Sr", 0.9666, 0.567, 0.9533], ["Sr", 0.779, 0.182, 0.6433], ["O", 0.4044, 0.3575, 0.8009], ["Sr", 0.2443, 0.516, 0.8023], ["O", 0.3188, 0.5938, 0.2783], ["O", 0.0599, 0.5634, 0.7861], ["Sr", 0.8323, 0.9342, 0.492], ["O", 0.1051, 0.3155, 0.3103], ["O", 0.8132, 0.7034, 0.1098], ["O", 0.5683, 0.9953, 0.7899], ["O", 0.742, 0.8121, 0.6228], ["Y", 0.1506, 0.942, 0.3659], ["Sr", 0.9454, 0.0843, 0.8781], ["O", 0.6148, 0.3446, 0.2489], ["O", 0.4574, 0.8111, 0.1878], ["O", 0.153, 0.0773, 0.4901], ["Y", 0.1938, 0.6076, 0.1399], ["Y", 0.6618, 0.0198, 0.9919], ["Y", 0.7757, 0.2979, 0.9387], ["O", 0.7451, 0.1337, 0.8637], ["O", 0.7762, 0.8199, 0.3331], ["Y", 0.7877, 0.4102, 0.4956], ["Sr", 0.2937, 0.1927, 0.6014], ["O", 0.7211, 0.1674, 0.1129], ["O", 0.1393, 0.7931, 0.7211], ["O", 0.8593, 0.533, 0.6178], ["O", 0.6373, 0.4882, 0.5551], ["O", 0.6296, 0.9549, 0.1702], ["O", 0.2655, 0.8219, 0.4094], ["O", 0.0121, 0.8618, 0.4731], ["O", 0.8367, 0.4343, 0.32], ["O", 0.0884, 0.7152, 0.0336], ["Sr", 0.2888, 0.7411, 0.6019], ["O", 0.5945, 0.6164, 0.7988], ["Sr", 0.9601, 0.6968, 0.6789], ["Sr", 0.2785, 0.23, 0.2399], ["O", 0.4809, 0.7437, 0.5246], ["Sr", 0.726, 0.491, 0.1392], ["O", 0.4702, 0.1452, 0.2686], ["Sr", 0.7672, 0.915, 0.7843], ["O", 0.0346, 0.909, 0.1943], ["O", 0.1693, 0.3468, 0.871], ["O", 0.7101, 0.248, 0.4455], ["Y", 0.5449, 0.2393, 0.114], ["O", 0.1518, 0.3165, 0.5627], ["O", 0.0745, 0.5861, 0.2895], ["Y", 0.4456, 0.75, 0.0093], ["O", 0.7789, 0.5106, 0.9211], ["O", 0.263, 0.0244, 0.2346], ["O", 0.3142, 0.9067, 0.0173], ["O", 0.3066, 0.6357, 0.9806], ["Y", 0.4415, 0.9896, 0.1768], ["O", 0.7111, 0.334, 0.7498], ["O", 0.9138, 0.2942, 0.5572], ["Sr", 0.6673, 0.6786, 0.4875], ["O", 0.4887, 0.2276, 0.5847], ["O", 0.1633, 0.1682, 0.0415], ["Sr", 0.5488, 0.2097, 0.7776], ["O", 0.3842, 0.324, 0.0776], ["O", 0.483, 0.0877, 0.0109], ["Y", 0.6534, 0.7755, 0.1978], ["O", 0.6089, 0.8295, 0.9562], ["Y", 0.06, 0.3098, 0.0098], ["Y", 0.5329, 0.2498, 0.4073], ["O", 0.5762, 0.6503, 0.3098]]}, "run_times": ["r²SCAN and HSE06 on the channel's crystal in our DFT code (8 atoms): 8 s on 16 vCPUs (Intel Xeon).", "melt, quench and vibrations of the glass with PET-MAD, 6 runs (99 atoms): 1,031 to 2,502 s each on 4 vCPUs (AMD EPYC).", "r²SCAN relaxation of the glass in our DFT code, 6 runs (99 atoms): 324 to 626 s each on 16 vCPUs (AMD EPYC, Intel Xeon).", "levels of the glass in our DFT code, once with HSE06 and twice with dielectric-dependent PBE0, 6 runs (99 atoms): 222 to 485 s each on 16 vCPUs (AMD EPYC, Intel Xeon).", "melt and quench of the insulator on the channel with PET-MAD, 10 runs (270 atoms): 1,021 to 1,315 s each on 16 vCPUs (AMD EPYC).", "r²SCAN relaxation of the stack in our DFT code, 10 runs (366 atoms): 287 to 1,108 s each on 16 vCPUs (Intel Xeon)."]}